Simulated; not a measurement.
{"formula": "Sc2Se3", "space_group": "Immm", "property": "lattice thermal conductivity", "of": {"temperature_K": 600}, "method": {"name": "the phonons' Boltzmann equation with three-phonon, four-phonon and isotope scattering, and wave-like tunnelling between branches, on forces from r²SCAN", "program": "The DFT code, phono3py 4.13 and FourPhonon 1.3, with our own scripts for the force constants", "known_error": "In our test of r²SCAN near 300 K on 7 crystals with such strongly damped phonons, it was typically a factor of 1.4 from the measured value, and mostly too low."}, "notes": ["The conductivity is a mean over directions, for the perfect lattice as it is at 0 K, whether or not that survives to this temperature.", "The force constants were fitted to the forces in 138 randomly displaced supercells, with Born charges found by perturbation theory with r²SCAN.", "The strongest bonds set the cubic forces' share, which says little of a loosely held atom.", "The carriers' medians are weighted by the heat that each mode carries, and that of the free path needn't be the product of the other two. These medians follow whichever modes still carry the heat, so more scattering can raise them.", "Branches are counted from the lowest at each wavevector.", "The phonons' mesh has 2,470 wavevectors, and a listed mode's share of the heat is that of all its equivalent wavevectors together. The modes nearest Γ also stand for the longer waves that the mesh misses, so their shares, and those of the lowest frequencies, depend on the mesh. The four-phonon rates are sampled at random, so the lifetime and share of a mode that is scattered mostly that way can be far off.", "Tunnelling between branches is in the conductivity, and is left out of the shares of the heat and of the medians.", "An element's sites are numbered in the order in which the structure lists them.", "Wavevectors q are in the reciprocal axes of the conventional cell."], "caution": "Some of these results are doubtful; see the notes after them.", "values": {"conductivity_W_per_m_K": 3.5, "conductivity_by_axis_W_per_m_K": {"a": 4.4, "b": 3.8, "c": 2.3}, "isotopically_pure_conductivity_W_per_m_K": 3.5, "conductivity_in_100_nm_grains_W_per_m_K": 2.5, "conductivity_by_axis_within_one_100_nm_grain_W_per_m_K": {"a": 3.1, "b": 2.9, "c": 1.4}, "frequency_below_which_heat_is_carried_in_100_nm_grains_cm-1": {"50%": 80, "90%": 169}, "percent_of_heat_by_the_lowest_three_branches_in_100_nm_grains": 61, "lattice_thermal_diffusivity_mm2_per_s": 2.1, "isochoric_heat_capacity_MJ_per_m3_K": 1.67, "heat_carriers": {"median_free_path_nm": 16, "median_speed_km_per_s": 2.5, "median_lifetime_ps": 6.2, "percent_of_heat_capacity_that_carries_half_the_heat": 1.5}, "frequency_below_which_heat_is_carried_cm-1": {"50%": 52, "90%": 151}, "percent_of_heat_by_frequency_cm-1": {"0 to 20": 17, "20 to 40": 23, "40 to 60": 14, "60 to 80": 10, "80 to 100": 10, "100 to 120": 7, "120 to 140": 6, "140 to 160": 4, "160 to 180": 3, "180 to 200": 1, "over 200": 5}, "percent_of_heat_by_branch": {"1": 26, "2": 25, "3": 22, "4": 5, "5": 4, "6": 4, "7 to 15": 14}, "modes_that_carry_the_most_heat": [{"branch": 1, "at": "q = (1/19, 0, 0)", "equivalent_wavevectors": 2, "frequency_cm-1": 12, "speed_km_per_s": 2.7, "lifetime_ps": 390, "percent_of_heat": 3.8}, {"branch": 2, "at": "q = (0, 1/13, 0)", "equivalent_wavevectors": 2, "frequency_cm-1": 13, "speed_km_per_s": 2.6, "lifetime_ps": 360, "percent_of_heat": 3.6}, {"branch": 2, "at": "q = (1/19, 0, 1/5)", "equivalent_wavevectors": 4, "frequency_cm-1": 19, "speed_km_per_s": 2.6, "lifetime_ps": 160, "percent_of_heat": 3.0}, {"branch": 3, "at": "q = (0, 0, 1/5)", "equivalent_wavevectors": 2, "frequency_cm-1": 22, "speed_km_per_s": 3.8, "lifetime_ps": 94, "percent_of_heat": 2.4}, {"branch": 1, "at": "q = (1/19, 1/13, 1/5)", "equivalent_wavevectors": 8, "frequency_cm-1": 22, "speed_km_per_s": 2.5, "lifetime_ps": 69, "percent_of_heat": 2.0}, {"branch": 3, "at": "q = (1/19, 0, 0)", "equivalent_wavevectors": 2, "frequency_cm-1": 25, "speed_km_per_s": 5.3, "lifetime_ps": 53, "percent_of_heat": 2.0}, {"branch": 1, "at": "q = (1/19, 0, 1/5)", "equivalent_wavevectors": 4, "frequency_cm-1": 17, "speed_km_per_s": 2.4, "lifetime_ps": 130, "percent_of_heat": 2.0}, {"branch": 1, "at": "q = (0, 0, 1/5)", "equivalent_wavevectors": 2, "frequency_cm-1": 12, "speed_km_per_s": 2.2, "lifetime_ps": 220, "percent_of_heat": 1.8}], "heat_capacity_weighted_anharmonic_linewidth_percent_of_frequency": 4.0, "cubic_forces_at_classical_thermal_displacements_percent_of_harmonic": 26, "four_phonon_percent_of_heat_carrying_phonons_scattering": 16, "tunnelling_percent_of_conductivity": 6}, "structure": {"cell": {"a": 3.825, "b": 5.39, "c": 11.889}, "sites": [["Sc", "4i", 0, 0, 0.161], ["Se", "2b", 0, 0.5, 0.5], ["Se", "4j", 0.5, 0, 0.3193]], "relaxed_in": "r²SCAN", "starting_structure": "a calculated one from the Materials Project"}, "ground_state": {"method": "r²SCAN", "program": "dft", "energy_above_hull_meV_per_atom": 27, "magnetic_order": "none"}, "notes_on_the_results": {"notes": ["The conductivity would be 20% higher without four-phonon scattering, and 1% higher in the relaxation-time approximation.", "Our own correction for the longest sound waves, which phono3py's mesh samples poorly, gives 10% of the conductivity.", "The grains' walls are taken to scatter every phonon. The conductivity in grains includes 0.22 W/(m K) of tunnelling, which was calculated again with the walls' scattering added to the modes' widths. The values by axis within one grain include tunnelling.", "Tunnelling isn't calculated again for the mean values without four-phonon scattering and with one isotope of each element, but is held at 0.22 W/(m K).", "By the fitted force constants, the lowest optical mode at Γ is 77 cm⁻¹, moving the atoms mostly along b, with 88% of its kinetic energy on Se (76% on Se1 and 13% on Se2) and 12% on Sc; and the lowest mode of the waves that double the cell, at q = (0, 1/2, 1/2), is 43 cm⁻¹, with 85% of its kinetic energy on Se (54% on Se1 and 32% on Se2) and 15% on Sc. A mode can be low because its atoms are heavy, so these shares needn't show which atom is held most loosely.", "At 600 K its phonons are strongly damped. Heat then also shifts their frequencies, which is left out, and can change the value by a third or more.", "A separate calculation of its harmonic spectrum, by frozen waves, found no imaginary mode at its own wavevectors.", "The remaining notes are on the crystal's structure and ground state.", "The crystal lies 27 meV per atom above another structure of this formula, one from the Materials Project in space group Fddd.", "At its size, the gap in r²SCAN is typically 20 to 40% too narrow, by our tests, and can be under half the real one."]}, "run_times": {"this_property": ["Drawing of randomly displaced supercells: 2 s on 4 vCPUs (AMD EPYC).", "r²SCAN single point, 138 runs: from 15 s (20 atoms, 12 k-points) to 36 s (30 atoms, 12 k-points) on 4 vCPUs (AMD EPYC), summing to 56 min.", "r²SCAN single point, 4 runs (30 atoms, 3×3×3 k-mesh): 16 to 23 s each on 16 vCPUs (AMD EPYC), summing to 73 s.", "r²SCAN DFPT permittivity and Born charges with their ground state (5 atoms, 128 k-points, 432-point k-mesh for the density and further k-points of its own for the field's response): 79 s on 4 vCPUs (AMD EPYC).", "phono3py and FourPhonon, phonon Boltzmann transport with three-phonon scattering and randomly sampled four-phonon processes, after a fit of force constants to given forces (5 atoms, 2,470 three-phonon q-points): 4.9 min on 16 vCPUs (AMD EPYC).", "Together these used 5.5 vCPU-hours."]}}